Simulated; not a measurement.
{"formula": "AgNb(AsO4)2", "space_group": "P-3m1", "property": "infrared spectrum", "method": {"name": "r²SCAN, from the harmonic vibrations at Γ and the Born charges", "program": "dft", "known_error": "In our tests of r²SCAN on 200 measured infrared and Raman lines of 41 crystals, half of the frequencies were within 1.6% and nine in ten within 7%, soft ones worst, but no intensity was compared with a measurement."}, "notes": ["By symmetry, the optical modes are 4A1g + 5Eg, seen in Raman spectra alone; 5A2u + 6Eu, seen in infrared spectra alone; and A1u + A2g, seen in neither.", "Only a few kinds of bond are examined in naming a mode's motion, so it may also stretch others.", "The lines are at their harmonic, transverse frequencies, and a negative one is imaginary. Stability away from Γ wasn't calculated. Intensities are areas, averaged over directions and for a mole of the formula as it's written. A relative one has the largest as 100, and is null where symmetry forbids the line. Brackets give the direction of the field that is absorbed. Only the main shares of the kinetic energy are given.", "The remaining notes are on the crystal's structure and ground state.", "r²SCAN puts Cu's and Ag's filled d levels too high, so such a compound's gap is typically 0.8 to 1.5 eV too narrow, and can close."], "caution": "Some of these results are doubtful; see the notes after them.", "structure": {"cell": {"a": 5.413, "c": 6.581}, "sites": [["Ag", "1a", 0, 0, 0], ["Nb", "1b", 0, 0, 0.5], ["As", "2d", "1/3", "2/3", 0.2162], ["O", "2d", "1/3", "2/3", 0.9692], ["O", "6i", 0.1675, 0.8325, 0.3223]], "relaxed_in": "r²SCAN", "starting_structure": "a calculated one from the Alexandria database"}, "values": {"infrared_active_lines": 11, "strongest_line_cm-1": null, "as_calculated_for_the_unstable_structure": {"strongest_line_cm-1": 725, "its_intensity_km_per_mol": 8265, "total_intensity_km_per_mol": 16062, "highest_polar_longitudinal_frequency_cm-1": 1015, "lines": [{"frequency_cm-1": -56, "symmetry": "Eg", "relative_intensity": null, "raman_active": true, "kinetic_energy": "O 95%", "motion": "turns AsO₄ groups"}, {"frequency_cm-1": -11, "symmetry": "Eu (⊥ c)", "relative_intensity": 2, "raman_active": false, "kinetic_energy": "Ag 73%, O 16%"}, {"frequency_cm-1": -9, "symmetry": "A2g", "relative_intensity": null, "raman_active": false, "kinetic_energy": "O 100%", "motion": "turns AsO₄ groups"}, {"frequency_cm-1": 109, "symmetry": "Eu (⊥ c)", "relative_intensity": 10, "raman_active": false, "kinetic_energy": "O 83%", "motion": "turns AsO₄ groups"}, {"frequency_cm-1": 114, "symmetry": "A2u (∥ c)", "relative_intensity": 0, "raman_active": false, "kinetic_energy": "Ag 76%"}, {"frequency_cm-1": 169, "symmetry": "A1u", "relative_intensity": null, "raman_active": false, "kinetic_energy": "O 100%", "motion": "turns AsO₄ groups"}, {"frequency_cm-1": 198, "symmetry": "Eg", "relative_intensity": null, "raman_active": true, "kinetic_energy": "O 65%, As 35%", "motion": "shifts AsO₄ groups"}, {"frequency_cm-1": 221, "symmetry": "A1g", "relative_intensity": null, "raman_active": true, "kinetic_energy": "As 71%, O 29%", "motion": "shifts AsO₄ groups"}, {"frequency_cm-1": 255, "symmetry": "Eu (⊥ c)", "relative_intensity": 30, "raman_active": false, "kinetic_energy": "O 66%, Nb 34%"}, {"frequency_cm-1": 287, "symmetry": "Eu (⊥ c)", "relative_intensity": 5, "raman_active": false, "kinetic_energy": "O 98%", "motion": "bends AsO₄ groups"}, {"frequency_cm-1": 322, "symmetry": "A2u (∥ c)", "relative_intensity": 16, "raman_active": false, "kinetic_energy": "O 75%, Nb 17%", "motion": "bends AsO₄ groups"}, {"frequency_cm-1": 335, "symmetry": "A2u (∥ c)", "relative_intensity": 0, "raman_active": false, "kinetic_energy": "Nb 59%, As 28%"}, {"frequency_cm-1": 343, "symmetry": "Eg", "relative_intensity": null, "raman_active": true, "kinetic_energy": "O 78%, As 22%", "motion": "bends AsO₄ groups"}, {"frequency_cm-1": 376, "symmetry": "Eg", "relative_intensity": null, "raman_active": true, "kinetic_energy": "O 71%, As 29%", "motion": "bends AsO₄ groups"}, {"frequency_cm-1": 398, "symmetry": "Eu (⊥ c)", "relative_intensity": 0, "raman_active": false, "kinetic_energy": "As 51%, Nb 30%, O 19%"}, {"frequency_cm-1": 426, "symmetry": "A1g", "relative_intensity": null, "raman_active": true, "kinetic_energy": "O 93%", "motion": "bends AsO₄ groups"}, {"frequency_cm-1": 725, "symmetry": "Eu (⊥ c)", "relative_intensity": 100, "raman_active": false, "kinetic_energy": "O 91%", "motion": "stretches As–O antisymmetrically"}, {"frequency_cm-1": 759, "symmetry": "Eg", "relative_intensity": null, "raman_active": true, "kinetic_energy": "O 92%", "motion": "stretches As–O antisymmetrically"}, {"frequency_cm-1": 903, "symmetry": "A2u (∥ c)", "relative_intensity": 30, "raman_active": false, "kinetic_energy": "O 88%", "motion": "stretches As–O"}, {"frequency_cm-1": 940, "symmetry": "A1g", "relative_intensity": null, "raman_active": true, "kinetic_energy": "O 85%", "motion": "stretches As–O"}, {"frequency_cm-1": 951, "symmetry": "A2u (∥ c)", "relative_intensity": 0, "raman_active": false, "kinetic_energy": "O 90%", "motion": "stretches As–O"}, {"frequency_cm-1": 1028, "symmetry": "A1g", "relative_intensity": null, "raman_active": true, "kinetic_energy": "O 94%", "motion": "stretches As–O"}]}}, "ground_state": {"method": "r²SCAN", "program": "dft", "energy_above_hull_meV_per_atom": 74, "magnetic_order": "none"}, "notes_on_the_results": {"notes": ["No line or strength counts as a value, since the structure is unstable.", "The Born charges, as means over directions and each element's atoms, are 1.43 for Ag, 7.67 for Nb, 4.81 for As and −2.34 for O. A line's dipole needn't follow from the mean Born charges, since their principal values run from −5.28 to −1.10 for O.", "An imaginary frequency means that in r²SCAN the crystal would distort along that vibration. Moving the atoms along the vibration at 56i cm⁻¹ would lower the space group to C2/m, or further, depending on how its components are combined."]}, "run_times": {"this_property": ["r²SCAN DFPT Γ-point phonons, permittivity and Born charges with their ground state (12 atoms, 100 k-points, further k-points of its own for the field's response): 39 s on 16 vCPUs (Intel Xeon)."]}}